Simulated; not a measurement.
{"formula": "Sr3Cu4Sn4", "space_group": "Immm", "property": "relaxed structure and formation energy", "method": {"name": "r²SCAN", "program": "dft", "known_error": "On alloys and other crystals with few anions or none in our tests, it missed measured formation enthalpies by 0.05 eV per atom and volumes by 1.5% on average. Its competing phases and elements may have used any of our builds. Put on one zero, their energies agreed within 0.13 meV per atom in nine of ten, but about one magnetic run in fifty ended in another state."}, "notes": ["A learned potential took the relaxation's first steps, and DFT finished it. No distortion of lower symmetry was looked for, except any that an order of spins or orbitals brings, so the crystal may be unstable against one.", "The values with spin–orbit coupling rest on a further run, with no atom moved. All the others leave it out.", "The hull is built from a list of measured and predicted phases of these elements, in the same method. Most of those were relaxed by a learned potential and then loosely by DFT, which in a few left the potential's cell as it was.", "In our tests the cohesive energies of 22 transition metals missed by 0.4 eV per atom on average, and a compound carries its elements' errors in proportion.", "The states at the Fermi level are averaged over about 0.1 eV.", "A label such as Sr1 counts that element's sites, in the structure's order.", "The formation energy is relative to fcc Sr (ferromagnetic in r²SCAN, unlike the real metal; the moments lower that metal by about 8 meV per Sr atom), fcc Cu and grey Sn.", "Our list of phases has no other structure of this formula, so none was compared.", "r²SCAN puts grey tin, the reference for Sn, about 0.1 eV per atom too far below white tin, the metal (against the real difference in Mehl et al., arXiv:2010.07168). So a metal's formation energy can be about 0.1 eV too high for each Sn atom, as our fit to measured intermetallics also finds, with a wide scatter. That changes its energy above the hull only where elemental Sn is a competing phase."], "structure": {"cell": {"a": 4.553, "b": 4.585, "c": 26.079}, "sites": [["Sr", "2a", 0, 0, 0], ["Sr", "4j", 0.5, 0, 0.1535], ["Cu", "4i", 0, 0, 0.2494], ["Cu", "4j", 0.5, 0, 0.4002], ["Sn", "4i", 0, 0, 0.4453], ["Sn", "4j", 0.5, 0, 0.3007]], "relaxed_in": "r²SCAN", "before_relaxation": {"source": "a guess, made by putting other elements into a known structure and scaling its cell", "space_group": "Immm", "cell": {"a": 4.529, "b": 4.616, "c": 25.895}, "sites": [["Sr", "2a", 0, 0, 0], ["Sr", "4j", 0.5, 0, 0.1506], ["Cu", "4i", 0, 0, 0.2496], ["Cu", "4j", 0.5, 0, 0.402], ["Sn", "4i", 0, 0, 0.4491], ["Sn", "4j", 0.5, 0, 0.3013]]}}, "values": {"formation_energy_eV_per_atom": -0.413, "energy_above_hull_meV_per_atom": 46, "cohesive_energy_eV_per_atom": 3.5, "band_gap_eV": 0.0, "states_at_fermi_level_per_eV_per_atom": 0.39, "unenhanced_sommerfeld_coefficient_mJ_per_K2_per_mol_of_atoms": 0.93, "density_g_per_cm3": 6.05, "volume_Å3_per_atom": 24.75, "magnetic_order": "none", "formation_energy_with_spin_orbit_eV_per_atom": -0.414, "band_gap_with_spin_orbit_eV": 0.0, "states_at_fermi_level_with_spin_orbit_per_eV_per_atom": 0.39, "dimensions_of_bonding": 3, "is_polar": false, "nearest_neighbours_Å": {"Cu–Sn": 2.56, "Sr–Cu": 3.38}, "neighbours": {"Sr1": "4 Cu at 3.47 Å and 8 Sn at 3.53 Å", "Sr2": "8 Cu (2 at 3.38, 2 at 3.42 and 4 at 3.52 Å) and 6 Sn (4 at 3.44 and 2 at 3.45 Å) [1 more Sn at 3.84 Å]", "Cu1": "4 Sn at 2.64 Å, 4 Cu at 3.23 Å and 4 Sr (2 at 3.38 and 2 at 3.42 Å)", "Cu2": "3 Sn (2 at 2.56 and 1 at 2.60 Å) and 6 Sr (2 at 3.47 and 4 at 3.52 Å)", "Sn1": "2 Cu at 2.56 Å (125° apart), 1 Sn at 2.85 Å and 6 Sr (2 at 3.45 and 4 at 3.53 Å)", "Sn2": "5 Cu (1 at 2.60 and 4 at 2.64 Å) and 4 Sr at 3.44 Å [1 more Sr at 3.84 Å]"}, "lowest_mixture_of_other_formulas": [{"formula": "SrCu2Sn2", "space_group": "C2/m", "share_of_atoms": 0.455, "formation_energy_eV_per_atom": -0.374, "structure_is_from": "the Materials Project"}, {"formula": "SrSn", "space_group": "Cmcm", "share_of_atoms": 0.364, "formation_energy_eV_per_atom": -0.795, "structure_is_from": "the Materials Project"}, {"formula": "Cu", "share_of_atoms": 0.182}], "energy_above_that_mixture_meV_per_atom": 46}, "notes_on_the_results": {"notes": ["No lower state came from starting with parallel spins."]}, "run_times": {"relaxation_and_ground_state": ["The learned potential PET-MAD, first guess at the structure, which DFT may not use (11 atoms): 17 s on 4 vCPUs (Intel Xeon).", "r²SCAN single point, 5 runs (11 atoms): from 9 s (35 k-points, spin-polarised) to 26 s (324 k-points) on 4 vCPUs, summing to 82 s.", "r²SCAN relaxation (11 atoms, 128 k-points, 5 steps): 12 s on 16 vCPUs (AMD EPYC).", "r²SCAN single point with band energies (11 atoms, 200 k-points, bands at 147 k-points): 18 s on 16 vCPUs (AMD EPYC).", "r²SCAN single point with density of states (11 atoms, 147 k-points, 1,176-point k-mesh for the density of states): 20 s on 16 vCPUs (AMD EPYC).", "r²SCAN+SOC single point with density of states (11 atoms, 147 k-points, 1,176-point k-mesh for the density of states): 61 s on 16 vCPUs (AMD EPYC).", "Together these used 36 vCPU-minutes."]}}